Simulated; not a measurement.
{"series": "Ions by the loss of S from WSFₙ, in the gas", "what_changes": "the number of F ligands, n", "about": "These values are gathered from the members' own records, and the series may have further members that aren't given here. A pair of members is compared in the methods that have both. The methods disagree on it if two put it in opposite orders, each by more than any stated margin, and it's otherwise too close to tell if one is within that margin. Signs are counted likewise. A percentage is null where the mean size is within the margin. Agreement between methods doesn't show that they're right.", "quantities": [{"quantity": "the threshold at 0 K of dissociative attachment, with the electron on what is lost, in eV", "methods_and_checks": ["A threshold is the least energy that an electron has to bring for the parts at rest, with no barrier or resonance calculated, and a negative one means that the step gives out energy. Single points in PySCF, in a triple-zeta basis with diffuse functions (quadruple zeta for CCSD(T)), on ωB97X-D3(BJ) structures, with a shared spin–orbit shift and, unless the value is vertical, zero-point energy. A member may never have been made. Each ion has the lowest form that any start reached. Other isomers weren't searched for, and may lie lower. Thresholds of attachment aren't checked against measurements."], "members": [{"member": "e⁻ + WS → W + S⁻", "note": "The methods disagree on the spin of WS: the quintet is lower in PBE0-D3(BJ) and r²SCAN-D4, by up to 0.31 eV. The relaxed WS is taken as the triplet in every method. The methods disagree on the spin of WS: the singlet is lower in r²SCAN-D4, by up to 0.03 eV. The relaxed WS is taken as the triplet in every method. Its own record has more doubts.", "ωB97M-V": 2.97, "PBE0-D3(BJ)": 2.66, "r²SCAN-D4": 2.6, "B2GP-PLYP-D3(BJ)": 3.35, "CCSD(T)": 3.12}, {"member": "e⁻ + WSF → WF + S⁻", "ωB97M-V": 3.46, "PBE0-D3(BJ)": 3.54, "r²SCAN-D4": 3.65, "B2GP-PLYP-D3(BJ)": 3.83, "CCSD(T)": 3.67}, {"member": "e⁻ + WSF2 → WF2 + S⁻", "note": "The methods disagree on the spin of WF2: the singlet is lower in r²SCAN-D4, by up to 0.13 eV. The relaxed WF2 is taken as the triplet in every method. The methods disagree on the spin of WF2: the quintet is lower in r²SCAN-D4, by up to 0.09 eV. The relaxed WF2 is taken as the triplet in every method. Its own record has more doubts.", "ωB97M-V": 2.97, "PBE0-D3(BJ)": 3.35, "r²SCAN-D4": 3.74, "B2GP-PLYP-D3(BJ)": 3.48, "CCSD(T)": 3.33}, {"member": "e⁻ + WSF3 → WF3 + S⁻", "note": "The doublet of WF3 lies too close to its quartet to be sure of its spin.", "ωB97M-V": 2.7, "PBE0-D3(BJ)": 2.84, "r²SCAN-D4": 3.14, "B2GP-PLYP-D3(BJ)": 3.12, "CCSD(T)": 2.88}, {"member": "e⁻ + WSF4 → WF4 + S⁻", "ωB97M-V": 2.5, "PBE0-D3(BJ)": 2.94, "r²SCAN-D4": 3.2, "B2GP-PLYP-D3(BJ)": 3.13, "CCSD(T)": 2.83}], "agreement": {"margin": 0.05, "all methods": {"on_each_member's_sign": {"agree": 5, "disagree": 0}, "on_each_pair's_order": {"agree": 5, "disagree": 4, "too_close_to_tell": 1}}, "PBE0-D3(BJ) against ωB97M-V": {"on_each_member's_sign": {"agree": 5, "disagree": 0}, "on_each_pair's_order": {"agree": 6, "disagree": 3, "too_close_to_tell": 1}, "mean_difference": 0.146, "mean_absolute_difference_as_percent_of_the_mean_size": 9.2, "mean_absolute_difference_in_changes_between_members_as_percent_of_their_mean_size": 82.2}, "r²SCAN-D4 against ωB97M-V": {"on_each_member's_sign": {"agree": 5, "disagree": 0}, "on_each_pair's_order": {"agree": 5, "disagree": 4, "too_close_to_tell": 1}, "mean_difference": 0.346, "mean_absolute_difference_as_percent_of_the_mean_size": 16.9, "mean_absolute_difference_in_changes_between_members_as_percent_of_their_mean_size": 127.4}, "B2GP-PLYP-D3(BJ) against ωB97M-V": {"on_each_member's_sign": {"agree": 5, "disagree": 0}, "on_each_pair's_order": {"agree": 8, "disagree": 0, "too_close_to_tell": 2}, "mean_difference": 0.462, "mean_absolute_difference_as_percent_of_the_mean_size": 15.8, "mean_absolute_difference_in_changes_between_members_as_percent_of_their_mean_size": 29.7}, "CCSD(T) against ωB97M-V": {"on_each_member's_sign": {"agree": 5, "disagree": 0}, "on_each_pair's_order": {"agree": 8, "disagree": 0, "too_close_to_tell": 2}, "mean_difference": 0.246, "mean_absolute_difference_as_percent_of_the_mean_size": 8.4, "mean_absolute_difference_in_changes_between_members_as_percent_of_their_mean_size": 26.0}}}, {"quantity": "the threshold at 0 K of dissociative ionisation, in eV", "methods_and_checks": ["A threshold is the least energy that an electron has to bring for the parts at rest, with no barrier or resonance calculated, and a negative one means that the step gives out energy. Single points in PySCF, in a triple-zeta basis with diffuse functions (quadruple zeta for CCSD(T)), on ωB97X-D3(BJ) structures, with a shared spin–orbit shift and, unless the value is vertical, zero-point energy. A member may never have been made. Each ion has the lowest form that any start reached. Other isomers weren't searched for, and may lie lower. The check that follows covers only the members that are marked as within it. On 16 measured thresholds of dissociative ionisation (of halomethanes, three hydrides and three carbonyls), ωB97M-V is off by a mean of 0.25 eV (2.1%), which passes the limit of 3% that was set beforehand, as do its trends."], "members": [{"member": "e⁻ + WS → W⁺ + S + 2 e⁻", "note": "The methods disagree on the spin of WS: the quintet is lower in PBE0-D3(BJ) and r²SCAN-D4, by up to 0.31 eV. The relaxed WS is taken as the triplet in every method. The methods disagree on the spin of WS: the singlet is lower in r²SCAN-D4, by up to 0.03 eV. The relaxed WS is taken as the triplet in every method. Its own record has more doubts.", "ωB97M-V": 12.67, "PBE0-D3(BJ)": 12.54, "r²SCAN-D4": 12.65, "B2GP-PLYP-D3(BJ)": 12.88, "CCSD(T)": 12.78}, {"member": "e⁻ + WSF → WF⁺ + S + 2 e⁻", "ωB97M-V": 13.56, "PBE0-D3(BJ)": 13.69, "r²SCAN-D4": 13.88, "B2GP-PLYP-D3(BJ)": 13.77, "CCSD(T)": 13.69}, {"member": "e⁻ + WSF2 → WF2⁺ + S + 2 e⁻", "ωB97M-V": 13.85, "PBE0-D3(BJ)": 13.78, "r²SCAN-D4": 14.0, "B2GP-PLYP-D3(BJ)": 14.05, "CCSD(T)": 13.9}, {"member": "e⁻ + WSF3 → WF3⁺ + S + 2 e⁻", "note": "The methods disagree on the spin of WF3⁺: the triplet is lower in PBE0-D3(BJ) and B2GP-PLYP-D3(BJ), by up to 0.09 eV. The relaxed WF3⁺ is taken as the singlet in every method. In ωB97M-V, WF3⁺ is a mixture of spins (⟨S²⟩ is 0.47, against 0.00 for a pure singlet), and no energy is corrected for that.", "ωB97M-V": 13.2, "PBE0-D3(BJ)": 13.43, "r²SCAN-D4": 13.55, "B2GP-PLYP-D3(BJ)": 13.55, "CCSD(T)": 13.42}, {"member": "e⁻ + WSF4 → WF4⁺ + S + 2 e⁻", "ωB97M-V": 13.69, "PBE0-D3(BJ)": 13.82, "r²SCAN-D4": 14.02, "B2GP-PLYP-D3(BJ)": 14.09, "CCSD(T)": 13.95}], "agreement": {"margin": 0.05, "all methods": {"on_each_member's_sign": {"agree": 5, "disagree": 0}, "on_each_pair's_order": {"agree": 9, "disagree": 0, "too_close_to_tell": 1}}, "PBE0-D3(BJ) against ωB97M-V": {"on_each_member's_sign": {"agree": 5, "disagree": 0}, "on_each_pair's_order": {"agree": 9, "disagree": 0, "too_close_to_tell": 1}, "mean_difference": 0.058, "mean_absolute_difference_as_percent_of_the_mean_size": 1.0, "mean_absolute_difference_in_changes_between_members_as_percent_of_their_mean_size": 32.3}, "r²SCAN-D4 against ωB97M-V": {"on_each_member's_sign": {"agree": 5, "disagree": 0}, "on_each_pair's_order": {"agree": 9, "disagree": 0, "too_close_to_tell": 1}, "mean_difference": 0.226, "mean_absolute_difference_as_percent_of_the_mean_size": 1.7, "mean_absolute_difference_in_changes_between_members_as_percent_of_their_mean_size": 32.3}, "B2GP-PLYP-D3(BJ) against ωB97M-V": {"on_each_member's_sign": {"agree": 5, "disagree": 0}, "on_each_pair's_order": {"agree": 9, "disagree": 0, "too_close_to_tell": 1}, "mean_difference": 0.274, "mean_absolute_difference_as_percent_of_the_mean_size": 2.0, "mean_absolute_difference_in_changes_between_members_as_percent_of_their_mean_size": 18.9}, "CCSD(T) against ωB97M-V": {"on_each_member's_sign": {"agree": 5, "disagree": 0}, "on_each_pair's_order": {"agree": 9, "disagree": 0, "too_close_to_tell": 1}, "mean_difference": 0.154, "mean_absolute_difference_as_percent_of_the_mean_size": 1.1, "mean_absolute_difference_in_changes_between_members_as_percent_of_their_mean_size": 18.6}}}, {"quantity": "the threshold at 0 K of dissociative attachment, with the electron on what remains, in eV", "methods_and_checks": ["A threshold is the least energy that an electron has to bring for the parts at rest, with no barrier or resonance calculated, and a negative one means that the step gives out energy. Single points in PySCF, in a triple-zeta basis with diffuse functions (quadruple zeta for CCSD(T)), on ωB97X-D3(BJ) structures, with a shared spin–orbit shift and, unless the value is vertical, zero-point energy. A member may never have been made. Each ion has the lowest form that any start reached. Other isomers weren't searched for, and may lie lower. Thresholds of attachment aren't checked against measurements."], "members": [{"member": "e⁻ + WS → W⁻ + S", "note": "The methods disagree on the spin of WS: the quintet is lower in PBE0-D3(BJ) and r²SCAN-D4, by up to 0.31 eV. The relaxed WS is taken as the triplet in every method. The methods disagree on the spin of WS: the singlet is lower in r²SCAN-D4, by up to 0.03 eV. The relaxed WS is taken as the triplet in every method. Its own record has more doubts.", "ωB97M-V": 4.04, "PBE0-D3(BJ)": 3.97, "r²SCAN-D4": 4.04, "B2GP-PLYP-D3(BJ)": 4.35, "CCSD(T)": 4.05}, {"member": "e⁻ + WSF → WF⁻ + S", "ωB97M-V": 4.23, "PBE0-D3(BJ)": 4.57, "r²SCAN-D4": 4.81, "B2GP-PLYP-D3(BJ)": 4.59, "CCSD(T)": 4.35}, {"member": "e⁻ + WSF2 → WF2⁻ + S", "note": "The methods disagree on the spin of WF2⁻: the doublet is lower in r²SCAN-D4, by up to 0.04 eV. The relaxed WF2⁻ is taken as the quartet in every method.", "ωB97M-V": 4.15, "PBE0-D3(BJ)": 4.36, "r²SCAN-D4": 4.8, "B2GP-PLYP-D3(BJ)": 4.52, "CCSD(T)": 4.28}, {"member": "e⁻ + WSF3 → WF3⁻ + S", "ωB97M-V": 3.57, "PBE0-D3(BJ)": 3.82, "r²SCAN-D4": 4.16, "B2GP-PLYP-D3(BJ)": 3.87, "CCSD(T)": 3.6}, {"member": "e⁻ + WSF4 → WF4⁻ + S", "note": "CCSD(T) is unsure, since its triples move it by 0.66 eV for this value.", "ωB97M-V": 2.59, "PBE0-D3(BJ)": 3.02, "r²SCAN-D4": 3.41, "B2GP-PLYP-D3(BJ)": 3.14, "CCSD(T)": 2.8}], "agreement": {"margin": 0.05, "all methods": {"on_each_member's_sign": {"agree": 5, "disagree": 0}, "on_each_pair's_order": {"agree": 8, "disagree": 1, "too_close_to_tell": 1}}, "PBE0-D3(BJ) against ωB97M-V": {"on_each_member's_sign": {"agree": 5, "disagree": 0}, "on_each_pair's_order": {"agree": 10, "disagree": 0}, "mean_difference": 0.232, "mean_absolute_difference_as_percent_of_the_mean_size": 7.0, "mean_absolute_difference_in_changes_between_members_as_percent_of_their_mean_size": 29.3}, "r²SCAN-D4 against ωB97M-V": {"on_each_member's_sign": {"agree": 5, "disagree": 0}, "on_each_pair's_order": {"agree": 8, "disagree": 1, "too_close_to_tell": 1}, "mean_difference": 0.528, "mean_absolute_difference_as_percent_of_the_mean_size": 14.2, "mean_absolute_difference_in_changes_between_members_as_percent_of_their_mean_size": 44.3}, "B2GP-PLYP-D3(BJ) against ωB97M-V": {"on_each_member's_sign": {"agree": 5, "disagree": 0}, "on_each_pair's_order": {"agree": 10, "disagree": 0}, "mean_difference": 0.378, "mean_absolute_difference_as_percent_of_the_mean_size": 10.2, "mean_absolute_difference_in_changes_between_members_as_percent_of_their_mean_size": 14.5}, "CCSD(T) against ωB97M-V": {"on_each_member's_sign": {"agree": 5, "disagree": 0}, "on_each_pair's_order": {"agree": 10, "disagree": 0}, "mean_difference": 0.1, "mean_absolute_difference_as_percent_of_the_mean_size": 2.7, "mean_absolute_difference_in_changes_between_members_as_percent_of_their_mean_size": 13.0}}}]}